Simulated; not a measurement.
{"formula": "Cs2SnI6", "space_group": "Fm-3m", "property": "an insulator's optical gap, which is its quasiparticle gap less the exciton's binding", "method": {"name": "G₀W₀ with the Wannier–Mott model, starting from the crystal as relaxed in r²SCAN+rVV10", "program": "dft", "as_run": ["Optical gap by G₀W₀, with the Wannier–Mott model in place of the Bethe–Salpeter equation, in the DFT code, from r²SCAN's states on its structure from r²SCAN+rVV10. Spin–orbit coupling, phonons and the ions' screening are left out."], "by_quantity": ["optical gap: G₀W₀ and the Wannier–Mott model, for the lowest exciton, which may be dark or indirect; with the binding by the Wannier–Mott model"], "in_general": "The lowest singlet exciton's binding energy is taken off G₀W₀'s gap from r²SCAN, which copper can make 1 eV too low. Spin–orbit coupling, phonons and the ions' screening are left out. The result missed 45 measured optical gaps above 3 eV by 0.4 eV on average, against HSE06's 0.8. It was 0.3 eV too high in d⁰ and f⁰ oxides under 5 eV, probably partly because our basis is incomplete, and averaged 0.3 too low above 5 eV. The DFT code calculates the quasiparticle levels and solves the equation. Our own scripts extrapolate both in k-points and basis, subtract the binding from the gap, and use the Wannier–Mott formula for an exciton that is too wide.", "caveats": ["No parameter was fitted to measurement, but r²SCAN is G₀W₀'s usual start here because it came nearest to measured gaps in tests, which may have included this crystal."]}, "notes": ["Optical gap by G₀W₀, with the Wannier–Mott model in place of the Bethe–Salpeter equation, in the DFT code, from r²SCAN's states on its structure from r²SCAN+rVV10. Spin–orbit coupling, phonons and the ions' screening are left out."], "caution": "Some of these results are doubtful; see the notes after them.", "values": {"optical_gap_by_G₀W₀_and_the_Wannier–Mott_model_in_eV": "1.45 (with the binding by the Wannier–Mott model)", "energy_of_the_lowest_direct_exciton_by_G₀W₀_and_the_Wannier–Mott_model_in_eV": 1.45, "excess_of_the_least_direct_gap_over_the_band_gap_by_G₀W₀_before_the_exciton_in_eV": 0, "binding_energy_of_the_exciton_that_the_optical_gap_counts_in_eV": "0.1 (by the Wannier–Mott model)", "band_gap_by_G₀W₀_before_the_exciton_in_eV": 1.55, "is_found_to_have_a_dark_or_weak_lowest_exciton_with_no_bright_line_within_0.4_eV_(counted_as_no_if_its_brightness_isn't_calculated)": false}, "structure": {"cell": {"a": 11.613}, "sites": [["Cs", "8c", 0.25, 0.25, 0.25], ["Sn", "4a", 0, 0, 0], ["I", "24e", 0.2474, 0, 0]], "relaxed_in": "r²SCAN+rVV10", "starting_structure": "a measured one from the Crystallography Open Database"}, "notes_on_the_results": {"notes": ["Band gap by G₀W₀: 1.55 eV, direct, at Γ. Other k-points, in another valley or along a flat band, lie so near an edge in energy that whether the gap is direct is too close to tell. Taken at face value, the valence band is 0.03 eV lower at X than at Γ.", "The bands' curvature at r²SCAN's least direct gap suggests an exciton with a radius of 15 Å, too wide for the equation's k-meshes, so the equation wasn't tried. The Wannier–Mott model stands in, with r²SCAN's masses and an electronic permittivity of 4.64 by perturbation theory. It gives a binding energy of 0.10 eV. The exciton's brightness isn't calculated.", "Optical gap: 1.45 eV, with a numerical error of about 0.09 eV.", "In r²SCAN the edge states lie only 0.29 eV apart, which screens too strongly, so one step of GW from it is unreliable.", "Spin–orbit coupling narrows r²SCAN's gap by 0.09 eV, which isn't included."], "on_the_method": {"caveats": ["The bands' curvature at r²SCAN's least direct gap suggests an exciton with a radius of 15 Å, too wide for the equation's k-meshes, so the equation wasn't tried. The Wannier–Mott model stands in, with r²SCAN's masses and an electronic permittivity of 4.64 by perturbation theory. It gives a binding energy of 0.10 eV."], "uncertainty_of_the_calculation": {"optical gap": "0.09 eV"}}}, "run_times": {"this_calculation": ["G₀W₀@r²SCAN quasiparticle energies with their ground state, 4 runs (9 atoms): from 13 s (1 k-point, 956 bands, 100 eV screening cutoff) to 62 s (1 k-point, 1,955 bands, 165 eV screening cutoff) on 4 vCPUs (Intel Xeon), summing to 2.3 min.", "G₀W₀@r²SCAN quasiparticle energies with their ground state, 3 runs (9 atoms): from 21 s (3×3×3 k-mesh, 956 bands, 100 eV screening cutoff) to 59 s (1 k-point, 3,799 bands, 260 eV screening cutoff) on 16 vCPUs, summing to 2.1 min.", "r²SCAN+rVV10 single point with band energies (9 atoms, 4×4×4 k-mesh, bands at 7 k-points): 10 s on 4 vCPUs (Intel Xeon).", "r²SCAN single point, 2 runs (9 atoms): 6 s (3×3×3 k-mesh) and 17 s (5×5×5 k-mesh) on 4 vCPUs (Intel Xeon).", "r²SCAN single point with band energies, 4 runs (9 atoms): from 7 s (4×4×4 k-mesh, bands at 2 k-points) to 22 s (5×5×5 k-mesh, bands at 53 k-points) on 4 vCPUs (Intel Xeon), summing to 56 s.", "r²SCAN DFPT permittivity and Born charges with their ground state (9 atoms, 6×6×6 k-mesh, 8×8×8 k-mesh for the field's response in a reduced basis): 2.0 min on 16 vCPUs (AMD EPYC).", "r²SCAN+SOC single point with band energies, 2 runs (9 atoms, 4×4×4 k-mesh): 16 s (bands at 9 k-points) and 29 s (with a search for the band edges over many further k-points) on 16 vCPUs (Intel Xeon).", "Together these used 92 vCPU-minutes."]}}